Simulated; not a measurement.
{"formula": "MnPd4PtP", "space_group": "P4/mmm", "property": "plasma frequency and Fermi velocity", "method": {"name": "r²SCAN", "program": "The DFT code and BoltzTraP2 26.3.1", "known_error": "In our tests on 28 metals, its plasma frequencies missed the measured ones by 13% in the median and were mostly too high, most of all in the magnets Fe and FeSn, at 1.7 and 2.6 times the measured."}, "notes": ["BoltzTraP2 interpolated the bands from 192 irreducible k-points. The sums over the Fermi surface are at 300 K, without spin–orbit coupling. The plasma frequency is Drude's, unscreened. All electrons are taken to have one mean free path λ, which isn't calculated. Correlations that make electrons heavier are left out.", "These are the figures of the magnetic order that is given, and can change much with that order.", "The remaining notes are on the crystal's structure and ground state.", "r²SCAN can give a metal moments that are too large, or that the real one lacks, and can choose the wrong order."], "structure": {"cell": {"a": 3.897, "c": 6.887}, "sites": [["Mn", "1a", 0, 0, 0], ["Pd", "4i", 0, 0.5, 0.2942], ["Pt", "1c", 0.5, 0.5, 0], ["P", "1d", 0.5, 0.5, 0.5]], "relaxed_in": "r²SCAN", "starting_structure": "a calculated one from the Open Quantum Materials Database"}, "values": {"plasma_frequency_eV": 4.54, "rms_fermi_velocity_1e5_m_per_s": 6.71, "resistivity_times_mean_free_path_1e-16_ohm_m2": 16.9, "lowest_plasma_frequency_eV": 4.37, "highest_plasma_frequency_eV": 4.86, "resistivity_times_mean_free_path_along_best_axis_1e-16_ohm_m2": 14.3, "resistivity_times_mean_free_path_along_worst_axis_1e-16_ohm_m2": 18.6, "spin_polarisation_of_current_percent": 35}, "ground_state": {"method": "r²SCAN", "program": "dft", "energy_above_hull_meV_per_atom": 0, "magnetic_order": "ferromagnetic"}, "notes_on_the_results": {"notes": ["The plasma frequency is 4.37 eV in the ab plane and 4.86 along c, with a root mean square of 4.54.", "The resistivity times λ is 18.6 × 10⁻¹⁶ Ω m² in the ab plane and 14.3 along c, with a harmonic mean of 16.9.", "The mean plasma frequency is 3.74 eV for the majority spin and 2.58 eV for the minority spin, which add in squares. In these sums the two spins have 0.18 and 0.08 states per eV and atom, with root-mean-square velocities of 6.58 and 7.00 × 10⁵ m/s. With one relaxation time, the current's spin polarisation is 35%, in favour of the majority spin."]}, "run_times": {"this_property": ["r²SCAN single point with band energies, 3 runs (7 atoms, 968 k-points, spin-polarised): from 10 s (bands at 84 k-points) to 18 s (bands at 320 k-points) on 16 vCPUs (AMD EPYC), summing to 42 s.", "BoltzTraP2, band interpolation and Boltzmann transport, 2 runs (7 atoms): 11 s (10 bands, 84 irreducible k-points) and 13 s (11 bands, 192 irreducible k-points) on 4 vCPUs (AMD EPYC).", "Together these used 13 vCPU-minutes."]}}